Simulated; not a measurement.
{"formula": "Li2Ba3UO6", "space_group": "C2/m", "property": "magnetic ground state among collinear orders", "method": {"name": "r²SCAN+U (U = 1 eV on uranium)", "program": "dft", "known_error": "On oxides and halides of Ce and uranium we have tested it on only two measured magnets, which are too few to give its error."}, "notes": ["The moments are spins alone, and a site's is that within a sphere whose radius is about 0.4 of its atom's shortest bond.", "A label such as O1 counts that element's sites, in the structure's order.", "The values with spin–orbit coupling rest on a further run, with no atom moved and the spins started along c. All the others leave it out. A small change in an actinide's spin doesn't show that the coupling matters little.", "The moments on uranium are the spins alone, without the orbital moment, which opposes the spin and is usually as large or larger. The real moments on uranium, and their order, may be quite different, or they may vanish."], "caution": "Some of these results are doubtful; see the notes after them.", "values": {"magnetic_order": "antiferromagnetic", "kind_of_order_is_decided_in_this_method": true, "net_moment_μB_per_formula_unit": 0.0, "site_moments_μB": {"U": [0.9, -0.9], "O1": [0.03, -0.03]}, "with_spin_orbit": {"sizes_of_spin_moments_μB": {"U": 0.84}}, "without_it_on_the_same_k_points": {"sizes_of_spin_moments_μB": {"U": 0.9}}, "list_of_orders": [{"order": "the ground state's order (spins opposed in 2/3 of the U–U pairs at 6.02 Å and all at 7.09 Å)", "energy_meV_per_magnetic_atom": -33}, {"order": "spins opposed in 2/3 of the U–U pairs at 6.02 Å and none at 7.09 Å", "energy_meV_per_magnetic_atom": -27}, {"order": "parallel spins", "energy_meV_per_magnetic_atom": 0}, {"order": "spins opposed in none of the U–U pairs at 6.02 Å and all at 7.09 Å", "energy_meV_per_magnetic_atom": 0.5}]}, "structure": {"cell": {"a": 10.452, "b": 6.013, "c": 7.126, "beta": 90.36}, "sites": [["Li", "4i", 0.3362, 0, 0.2287], ["Ba", "2a", 0, 0, 0], ["Ba", "4i", 0.3358, 0, 0.6433], ["U", "2c", 0, 0, 0.5], ["O", "4i", 0.1744, 0, 0.3415], ["O", "8j", 0.0715, 0.2497, 0.6902]], "relaxed_in": "r²SCAN+U (U = 1 eV on uranium)", "starting_structure": "a calculated one from the Alexandria database"}, "ground_state": {"method": "r²SCAN+U", "program": "dft", "energy_above_hull_meV_per_atom": 56}, "notes_on_the_results": {"notes": ["By their coarse meshes of k-points, the list's energies can be several meV off.", "The crystal's relaxation began in space group P-3m1 with 12 atoms in the primitive cell, and didn't keep that symmetry.", "Spins are parallel out to 6.01 Å, and opposed in all of the U–U pairs at 6.03 Å and in all at 7.13 Å. With its spins parallel, the net moment is 1.78 μB per formula unit, which counts the spin outside the spheres too.", "This is the lowest state found from five collinear starts. The list's distances and energies, per U, are from rougher runs with fewer k-points, on the structure relaxed from parallel spins. With the two compared states relaxed and with the full k-points, this state lies 40 meV per U below parallel spins. The list leaves out the state without moments, which lies at +823.", "The electrons with a U may settle in several states, and this is the lowest that a search found in this cell.", "The crystal comes out as a metal with its U, which suits insulators: a U favours moments, and an order of charges or orbitals that would open a gap can be missed."]}}